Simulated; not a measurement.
{"formula": "K3SbS4", "space_group": "Cmc2_1", "property": "band gap's change with temperature", "method": {"name": "the non-adiabatic theory of Allen, Heine and Cardona, with r²SCAN's electrons and harmonic phonons from displaced atoms in a supercell", "program": "VASP 6.6.1, with our DFT code for the Born charges and the electronic permittivity; UPET 0.3.1 for the learned potentials; phonopy 4.13.0 to test the phonons; and our own scripts for the force constants, the longest polar waves and Fröhlich's estimate", "known_error": "In our tests on tetrahedral group IV, III–V and II–VI semiconductors, 12 slopes near 300 K were typically 12% off measurement, mostly too gentle, and 15 zero-point shifts 40% off (most against the values in Miglio et al., arXiv:2011.12765), mostly too large in size, but other crystals may err far more: in LiH the method missed nearly all of the gap's measured fall from 0 to 300 K."}, "notes": ["Each shift, and each change of the cell, is from the static crystal, whose atoms are at rest. A band edge's shift is positive upward in energy. The edges' wave vectors are the ground state's, and a real or warm crystal may order its valleys otherwise. Excitons, spin–orbit coupling and the phonons' anharmonicity are left out.", "The phonons were calculated in one supercell, of 64 atoms and with one wave vector for its electrons, and interpolated to a mesh of 10×10×10, with a correction for longer polar waves.", "A broadening of the levels by 20 meV leaves the polar phonons' part of the slope unsure by about 20%, and usually too steep.", "The interpolation has the atoms' dipoles but not their quadrupoles, which overstates the piezoelectric coupling to sound, and can steepen the gap's fall by a few hundredths of a meV/K.", "With Sb, spin–orbit coupling can change an edge and its shift.", "The vibrations are calculated without rVV10, in the cell that was relaxed with it.", "Fröhlich's binding, αħω, is what the field of the polar phonons alone would give a carrier at its band edge, and is only for comparison. Its mass is the square of the mean of √m over directions and over the edge's bands, a polar phonon's energy from the edge.", "The remaining notes are on the crystal's structure and ground state.", "The gap in r²SCAN+rVV10 is typically 20 to 30% too narrow, by our tests."], "caution": "Some of these results are doubtful; see the notes after them.", "values": {"slope_at_300_K_meV_per_K": null, "zero_point_shift_meV": null, "shift_at_300_K_meV": null, "change_from_0_to_300_K_meV": null, "band_gap_at_300_K_in_r²SCAN+rVV10_eV": null, "by_vibrations_at_a_fixed_lattice": {"slope_at_300_K_meV_per_K": -1.43, "zero_point_shift_meV": -306, "shift_at_300_K_meV": -589}, "valence_edge_at_a_fixed_lattice": {"at": "Γ", "slope_at_300_K_meV_per_K": 0.51, "zero_point_shift_meV": 110, "shift_at_300_K_meV": 216}, "conduction_edge_at_a_fixed_lattice": {"at": "Γ", "slope_at_300_K_meV_per_K": -0.92, "zero_point_shift_meV": -196, "shift_at_300_K_meV": -372}, "frohlich_coupling": {"hole": 3.9, "electron": 3.0}, "frohlich_binding_meV": {"hole": 95, "electron": 72}, "frohlich_mass_m_e": {"hole": 1.6, "electron": 0.92}, "mean_electronic_permittivity": 3.7, "mean_static_permittivity": 7.0, "mean_polar_phonon_meV": 24, "mean_phonon_meV": 21, "rms_displacement_along_one_axis_pm": {"S": {"0 K": 6.2, "300 K": 15.0}, "K": {"0 K": 7.0, "300 K": 18.6}, "Sb": {"0 K": 4.1, "300 K": 12.7}}}, "structure": {"cell": {"a": 10.585, "b": 11.229, "c": 7.64}, "sites": [["K", "4a", 0, 0.2026, 0], ["K", "8b", 0.2235, 0.4698, 0.0091], ["Sb", "4a", 0, 0.2552, 0.5009], ["S", "4a", 0, 0.07, 0.356], ["S", "4a", 0, 0.4106, 0.294], ["S", "8b", 0.1808, 0.2707, 0.6776]], "relaxed_in": "r²SCAN+rVV10", "starting_structure": "a measured one from the Crystallography Open Database"}, "ground_state": {"method": "r²SCAN+rVV10", "program": "our DFT code", "energy_above_hull_meV_per_atom": 0, "band_gap_eV": 2.67, "band_gap_with_spin_orbit_eV": 2.66, "magnetic_order": "none"}, "notes_on_the_results": {"notes": ["The crystal distorts, or has imaginary modes at rest or under a slight strain, in the learned potential PET-OMAD, which relaxes the structure in place of DFT.", "The thermal expansion is left out, since in the learned potential PET-MAD, which relaxes the structure in place of DFT, the crystal's phonons, averaged over its pulls and pushes, have an imaginary mode of 26i cm⁻¹.", "It may be unstable, or turn so under a slight strain, but a potential can also invent such a mode.", "Without the expansion there are no totals, and the values at a fixed lattice aren't those of a real crystal.", "Halving that mesh moves the shifts at 0 and 300 K by 24 and 4 meV, and the slope by 0.09 meV/K.", "K moves so far that anharmonicity, which is left out, probably matters at 300 K.", "In VASP's runs for the vibrations, the gap between the wave vectors of the ground state's edges is 2.69 eV before any shift."]}, "run_times": {"this_property": ["Our DFT code, r²SCAN single point (16 atoms, 32 k-points): 9 s on 4 vCPUs (AMD EPYC).", "Our DFT code, r²SCAN DFPT permittivity and Born charges with their ground state (16 atoms, 32 k-points, further k-points of its own for the field's response): 96 s on 4 vCPUs (Intel Xeon Platinum 8488C).", "The learned potential PET-OMAD, relaxation, and quasi-harmonic phonons in supercells (16-atom unit cell): 2.9 min on 4 vCPUs (AMD EPYC).", "The learned potential PET-MAD, relaxation, and quasi-harmonic phonons in supercells (16-atom unit cell): 2.7 min on 4 vCPUs (Intel Xeon)."]}}